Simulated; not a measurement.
{"formula": "VOF3", "space_group": "Pc", "property": "refractive index and optical absorption", "method": {"name": "r²SCAN+rVV10 by independent particles, moved to HSE06's gap, without excitons, local fields, phonons or spin–orbit coupling", "program": "dft", "known_error": "In our tests on 54 crystals with direct gaps over 1.2 eV, it missed the refractive index measured below the gap by 3% on average, while Abbe numbers were about a quarter too high, and absorption near the edge was often only half the measured."}, "notes": ["Local fields would lower the index and the absorption most for light polarised perpendicular to its layers. In our tests on four layered semiconductors, that index less the one within the layers was 0.2 to 0.6 too high, so a large birefringence may be half the real one, and a small one many times too small or of the wrong sign.", "The onsets share the error of HSE06's gap. In our tests on 35 oxides of early transition metals to which it gave over 4 eV, HSE06's gap was always wider than the measured one, mostly an edge of absorption, by 1.0 eV on average.", "Coordinates of k are in the reciprocal axes of the conventional cell.", "The remaining notes are on the crystal's structure and ground state.", "In our tests on thirteen oxides of pentavalent V, the gap in r²SCAN was from 13% narrower than the measured one to 30% wider, and more often wider."], "structure": {"cell": {"a": 5.152, "b": 5.005, "c": 5.406, "beta": 118.71}, "sites": [["V", "2a", 0, 0.2326, 0], ["O", "2a", 0.0885, 0.0578, 0.2786], ["F", "2a", 0.336, 0.3586, 0.0507], ["F", "2a", 0.6408, 0.1324, 0.772], ["F", "2a", 0.8856, 0.4604, 0.5811]], "relaxed_in": "r²SCAN+rVV10", "starting_structure": "a calculated one from the Materials Project"}, "values": {"refractive_index_at_long_wavelengths": 1.89, "electronic_permittivity": 3.57, "refractive_index_at_589_nm": 1.94, "refractive_index_at_589_nm_by_polarisation": {"along a": 1.9, "along b": 1.93, "perpendicular to the ab plane": 2.0}, "birefringence_at_long_wavelengths": 0.09, "birefringence_at_589_nm": 0.103, "abbe_number": 23, "onset_of_direct_absorption_at_1_per_μm_eV": 4.86, "onset_above_band_gap_eV": 0.07, "onset_of_direct_absorption_at_10_per_μm_eV": 4.96, "direct_absorption_at_589_nm_per_μm": 0, "efficiency_of_an_ideal_solar_cell_0.5_μm_thick_by_direct_absorption_percent": 0.0}, "ground_state": {"method": "r²SCAN+rVV10", "program": "dft", "energy_above_hull_meV_per_atom": 18, "magnetic_order": "none"}, "notes_on_the_results": {"notes": ["Every transition is moved up by 1.29 eV, which makes the least direct gap 4.80 eV, as in HSE06. That is also its band gap.", "The transition across r²SCAN+rVV10's least direct gap, at the zone-boundary point k = (0, 0.5, 0), is weak: its Kane energy 2|p|²/m is 0.01 eV, as a mean over polarisations. No transition at that point up to 3.0 eV higher has a mean Kane energy of 1 eV.", "The polarisations' onsets lie close together: their spread, from where one reaches 1 per μm to where all do, is 0.06 eV.", "Up to 12 eV, the mean ε₂, smoothed by 0.1 eV, has 5 peaks, of which the lowest in energy and the most prominent are 2.9 at 5.2 eV, 7.6 at 6.3 eV, 4.1 at 7.0 eV and 3.8 at 8.5 eV.", "The remaining notes are on the crystal's structure and ground state.", "The crystal lies 18 meV per atom above another structure of this formula, one from our own calculations in space group P2_1/c."]}, "run_times": {"this_property": ["HSE06 single point with band energies (10 atoms, 48 k-points, bands at 4 k-points): 12 s on 16 vCPUs (AMD EPYC).", "r²SCAN+rVV10 single point with independent-particle optics (10 atoms, 120 k-points, 60-point k-mesh for the optics, 79 bands, k·p interpolation between the k-points): 37 s on 4 vCPUs (AMD EPYC).", "r²SCAN+rVV10 single point with independent-particle optics (10 atoms, 120 k-points, 1 k-point for the optics, 27 empty bands): 32 s on 4 vCPUs (AMD EPYC).", "Together these used 7.8 vCPU-minutes."]}}